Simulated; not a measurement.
{"series": "AlN with 20 Sc on cation sites, in a cell of 48 formula units, stress-free", "what_changes": "the dopants' arrangement", "about": "These values are gathered from the members' own records, and the series may have further members that aren't given here. A pair of members is compared in the methods that have both. The methods disagree on it if two put it in opposite orders, each by more than any stated margin, and it's otherwise too close to tell if one is within that margin. Signs are counted likewise. A percentage is null where the mean size is within the margin. Agreement between methods doesn't show that they're right.", "quantities": [{"quantity": "the rock salt phase's energy over the wurtzite phase's, in meV per formula unit", "methods_and_checks": ["DFT, from structures that the learned potential PET-MAD proposed. Each semilocal functional has its own relaxations, and any other method is a single point on those of r²SCAN+rVV10. Rock salt's cations are always quasi-random. The nearest checks against measurements follow, for r²SCAN+rVV10. The dopant's share past which rock salt is lower than wurtzite, against where it first appears in films: 33% off on 4 values (mark 25%). This missed our marks. It's 49% against 35 to 40% in AlScN, 37% against 58% in ZnMgO, and 19% against 30% in AlCrN."], "members": [{"member": "in quasi-random arrangement 1", "r²SCAN+rVV10": 40.0, "r²SCAN": 86.4, "PBEsol": -26.6, "LDA": -51.7, "HSE06": 52.1}, {"member": "in quasi-random arrangement 2", "r²SCAN+rVV10": 40.0, "r²SCAN": 86.3, "PBEsol": -25.9, "LDA": -50.8, "HSE06": 52.5}, {"member": "in quasi-random arrangement 3", "r²SCAN+rVV10": 42.6, "r²SCAN": 88.5, "PBEsol": -22.5, "LDA": -46.5, "HSE06": 54.9}, {"member": "in quasi-random arrangement 4", "r²SCAN+rVV10": 52.3, "r²SCAN": 98.1, "PBEsol": -16.0, "LDA": -40.3, "HSE06": 64.3}, {"member": "filling adjacent basal planes in turn", "r²SCAN+rVV10": -23.7, "r²SCAN": 24.6, "PBEsol": -78.8, "LDA": -107.8, "HSE06": -10.0}, {"member": "confined to every second basal plane", "r²SCAN+rVV10": -33.3, "r²SCAN": 14.7, "PBEsol": -90.7, "LDA": -119.2, "HSE06": -19.9}, {"member": "filling whole columns along c", "r²SCAN+rVV10": 81.0, "r²SCAN": 127.0, "PBEsol": 7.6, "LDA": -16.8, "HSE06": 92.0}], "agreement": {"margin": 2.0, "all methods": {"on_each_member's_sign": {"agree": 0, "disagree": 7}, "on_each_pair's_order": {"agree": 20, "disagree": 0, "too_close_to_tell": 1}}, "r²SCAN against r²SCAN+rVV10": {"on_each_member's_sign": {"agree": 5, "disagree": 2}, "on_each_pair's_order": {"agree": 20, "disagree": 0, "too_close_to_tell": 1}, "mean_difference": 46.7, "mean_absolute_difference_as_percent_of_the_mean_size": 104.4, "mean_absolute_difference_in_changes_between_members_as_percent_of_their_mean_size": 2.4}, "PBEsol against r²SCAN+rVV10": {"on_each_member's_sign": {"agree": 3, "disagree": 4}, "on_each_pair's_order": {"agree": 20, "disagree": 0, "too_close_to_tell": 1}, "mean_difference": -64.5, "mean_absolute_difference_as_percent_of_the_mean_size": 144.4, "mean_absolute_difference_in_changes_between_members_as_percent_of_their_mean_size": 15.7}, "LDA against r²SCAN+rVV10": {"on_each_member's_sign": {"agree": 2, "disagree": 5}, "on_each_pair's_order": {"agree": 20, "disagree": 0, "too_close_to_tell": 1}, "mean_difference": -90.3, "mean_absolute_difference_as_percent_of_the_mean_size": 202.0, "mean_absolute_difference_in_changes_between_members_as_percent_of_their_mean_size": 11.5}, "HSE06 against r²SCAN+rVV10": {"on_each_member's_sign": {"agree": 7, "disagree": 0}, "on_each_pair's_order": {"agree": 20, "disagree": 0, "too_close_to_tell": 1}, "mean_difference": 12.4, "mean_absolute_difference_as_percent_of_the_mean_size": 27.8, "mean_absolute_difference_in_changes_between_members_as_percent_of_their_mean_size": 2.3}}}, {"quantity": "the wurtzite phase's gap, in eV", "methods_and_checks": ["DFT, from structures that the learned potential PET-MAD proposed. Each semilocal functional has its own relaxations, and any other method is a single point on those of r²SCAN+rVV10. The gap counts a defect's level. The nearest checks against measurements follow. The HSE06 gap, against AlScN, AlBN, AlYN and ZnMgO films: 12% off on 13 values (mark 10%); the changes are 39% off; 7 of 8 go the right way. This missed our marks."], "members": [{"member": "in quasi-random arrangement 1", "r²SCAN+rVV10": 3.56, "r²SCAN": 3.64, "PBEsol": 3.01, "LDA": 2.83, "HSE06": 4.43}, {"member": "in quasi-random arrangement 2", "r²SCAN+rVV10": 3.62, "r²SCAN": 3.7, "PBEsol": 3.02, "LDA": 2.84, "HSE06": 4.47}, {"member": "in quasi-random arrangement 3", "r²SCAN+rVV10": 3.51, "r²SCAN": 3.6, "PBEsol": 2.9, "LDA": 2.73, "HSE06": 4.35}, {"member": "in quasi-random arrangement 4", "r²SCAN+rVV10": 3.48, "r²SCAN": 3.57, "PBEsol": 2.89, "LDA": 2.69, "HSE06": 4.33}, {"member": "filling adjacent basal planes in turn", "r²SCAN+rVV10": 3.65, "r²SCAN": 3.68, "PBEsol": 3.23, "LDA": 3.19, "HSE06": 4.54}, {"member": "confined to every second basal plane", "r²SCAN+rVV10": 3.67, "r²SCAN": 3.68, "PBEsol": 3.29, "LDA": 3.27, "HSE06": 4.58}, {"member": "filling whole columns along c", "r²SCAN+rVV10": 3.33, "r²SCAN": 3.4, "PBEsol": 2.83, "LDA": 2.7, "HSE06": 4.18}], "agreement": {"margin": 0.03, "all methods": {"on_each_member's_sign": {"agree": 7, "disagree": 0}, "on_each_pair's_order": {"agree": 14, "disagree": 0, "too_close_to_tell": 7}}, "r²SCAN against r²SCAN+rVV10": {"on_each_member's_sign": {"agree": 7, "disagree": 0}, "on_each_pair's_order": {"agree": 17, "disagree": 0, "too_close_to_tell": 4}, "mean_difference": 0.0643, "mean_absolute_difference_as_percent_of_the_mean_size": 1.8, "mean_absolute_difference_in_changes_between_members_as_percent_of_their_mean_size": 25.2}, "PBEsol against r²SCAN+rVV10": {"on_each_member's_sign": {"agree": 7, "disagree": 0}, "on_each_pair's_order": {"agree": 17, "disagree": 0, "too_close_to_tell": 4}, "mean_difference": -0.521, "mean_absolute_difference_as_percent_of_the_mean_size": 14.7, "mean_absolute_difference_in_changes_between_members_as_percent_of_their_mean_size": 77.6}, "LDA against r²SCAN+rVV10": {"on_each_member's_sign": {"agree": 7, "disagree": 0}, "on_each_pair's_order": {"agree": 15, "disagree": 0, "too_close_to_tell": 6}, "mean_difference": -0.653, "mean_absolute_difference_as_percent_of_the_mean_size": 18.4, "mean_absolute_difference_in_changes_between_members_as_percent_of_their_mean_size": 133.3}, "HSE06 against r²SCAN+rVV10": {"on_each_member's_sign": {"agree": 7, "disagree": 0}, "on_each_pair's_order": {"agree": 18, "disagree": 0, "too_close_to_tell": 3}, "mean_difference": 0.866, "mean_absolute_difference_as_percent_of_the_mean_size": 24.4, "mean_absolute_difference_in_changes_between_members_as_percent_of_their_mean_size": 21.1}}}, {"quantity": "the barrier to uniform reversal by the layered hexagonal structure, in meV per formula unit", "methods_and_checks": ["DFT, from structures that the learned potential PET-MAD proposed. Each semilocal functional has its own relaxations, and any other method is a single point on those of r²SCAN+rVV10. A barrier is its top over the starting state, so it leaves out the larger climb from any lower structure on the way. Barriers have no measured values. The nearest checks against measurements follow, for r²SCAN+rVV10. The steepest slope of a uniform reversal's energy against its polarisation, in stress-free cells, against alloy films' coercive fields: 4.0 times as large on 9 values (mark 50%). This missed our marks. In clamped AlScN it's 6 times. Films switch by nuclei and moving walls. That slope's relative changes, against those of coercive fields: the changes are 39% off; 12 of 14 go the right way. This met our marks."], "members": [{"member": "in quasi-random arrangement 1", "note": "Its own record lists a doubt. The free path reaches the same state as the route by the layered hexagonal structure over a lower top whose rows are also in step, so that band's barrier may be only an upper bound. The rest of the free path needn't be uniform, though.", "r²SCAN": 53.7, "PBEsol": 20.8, "LDA": 13.5, "HSE06": 43.9}, {"member": "in quasi-random arrangement 2", "r²SCAN+rVV10": 47.6, "r²SCAN": 56.4, "PBEsol": 23.5, "LDA": 16.8, "HSE06": 46.7}, {"member": "in quasi-random arrangement 3", "r²SCAN+rVV10": 44.8, "r²SCAN": 53.4, "PBEsol": 22.1, "LDA": 15.1, "HSE06": 44.2}, {"member": "in quasi-random arrangement 4", "note": "Its own record lists a doubt. The free path reaches the same state as the route by the layered hexagonal structure over a lower top whose rows are also in step, so that band's barrier may be only an upper bound. The rest of the free path needn't be uniform, though.", "r²SCAN": 57.0, "PBEsol": 22.6, "LDA": 15.6, "HSE06": 47.4}, {"member": "filling adjacent basal planes in turn", "r²SCAN": 59.4, "PBEsol": 35.1, "LDA": 30.2, "HSE06": 52.8}, {"member": "confined to every second basal plane", "r²SCAN+rVV10": 82.2, "r²SCAN": 93.0, "PBEsol": 50.6, "LDA": 42.7, "HSE06": 77.0}, {"member": "filling whole columns along c", "r²SCAN+rVV10": 73.7, "r²SCAN": 83.8, "PBEsol": 39.5, "LDA": 31.8, "HSE06": 70.0}]}, {"quantity": "the barrier on the lowest free path found, in meV per formula unit", "methods_and_checks": ["DFT, from structures that the learned potential PET-MAD proposed. Each semilocal functional has its own relaxations, and any other method is a single point on those of r²SCAN+rVV10. A barrier is its top over the starting state, so it leaves out the larger climb from any lower structure on the way. On a free path the rows of atoms needn't reverse in step, so its barrier depends on the cell's size. The main method is r²SCAN+rVV10. The other methods have only the saddle that is highest in the main one. Barriers have no measured values. The nearest checks against measurements follow, for r²SCAN+rVV10. The steepest slope of a uniform reversal's energy against its polarisation, in stress-free cells, against alloy films' coercive fields: 4.0 times as large on 9 values (mark 50%). This missed our marks. In clamped AlScN it's 6 times. Films switch by nuclei and moving walls. That slope's relative changes, against those of coercive fields: the changes are 39% off; 12 of 14 go the right way. This met our marks."], "members": [{"member": "in quasi-random arrangement 1", "note": "Its rows are in step at its top. Its own record lists a doubt. In r²SCAN no saddle was found near the free path's top, so it has no value there.", "r²SCAN+rVV10": 37.7, "PBEsol": 14.6, "LDA": 8.1, "HSE06": 37.1}, {"member": "in quasi-random arrangement 2", "note": "Its own record lists a doubt. In PBEsol and LDA no saddle was found near the free path's top, so it has no value there.", "r²SCAN+rVV10": 39.7, "r²SCAN": 49.6, "HSE06": 38.7}, {"member": "in quasi-random arrangement 3", "note": "Its own record lists a doubt. In r²SCAN and LDA no saddle was found near the free path's top, so it has no value there.", "r²SCAN+rVV10": 37.3, "PBEsol": 16.6, "HSE06": 36.8}, {"member": "in quasi-random arrangement 4", "note": "Its rows are in step at its top. Its own record lists a doubt. In LDA no saddle was found near the free path's top, so it has no value there.", "r²SCAN+rVV10": 42.8, "r²SCAN": 52.5, "PBEsol": 16.8, "HSE06": 41.9}, {"member": "filling adjacent basal planes in turn", "note": "Its rows are in step at its top.", "r²SCAN+rVV10": 47.2, "r²SCAN": 54.0, "PBEsol": 31.8, "LDA": 27.1, "HSE06": 47.9}, {"member": "confined to every second basal plane", "note": "Its own record lists a doubt. In LDA no saddle was found near the free path's top, so it has no value there.", "r²SCAN+rVV10": 71.6, "r²SCAN": 68.2, "HSE06": 66.4}, {"member": "filling whole columns along c", "note": "Its own record lists a doubt. In LDA no saddle was found near the free path's top, so it has no value there.", "r²SCAN+rVV10": 56.3, "r²SCAN": 58.8, "PBEsol": 38.0, "HSE06": 53.9}]}, {"quantity": "the polarisation that reverses by the layered hexagonal structure, in μC/cm²", "methods_and_checks": ["DFT, from structures that the learned potential PET-MAD proposed. Each semilocal functional has its own relaxations, and any other method is a single point on those of r²SCAN+rVV10. The nearest checks against measurements follow, for r²SCAN+rVV10. The polarisation, against the remanent one of AlScN, AlBN, AlYN, AlGdN, GaScN and ZnMgO films: 7% off on 15 values (mark 10%); the changes are 37% off; 6 of 6 go the right way. This met our marks."], "members": [{"member": "in quasi-random arrangement 1", "r²SCAN+rVV10": 102.5, "r²SCAN": 104.7, "PBEsol": 98.5, "LDA": 95.4}, {"member": "in quasi-random arrangement 2", "r²SCAN+rVV10": 100.4, "r²SCAN": 102.3, "PBEsol": 96.1, "LDA": 93.1}, {"member": "in quasi-random arrangement 3", "r²SCAN+rVV10": 99.1, "r²SCAN": 101.2, "PBEsol": 93.8, "LDA": 89.3}, {"member": "in quasi-random arrangement 4", "r²SCAN+rVV10": 99.4, "r²SCAN": 101.3, "PBEsol": 94.9, "LDA": 91.7}, {"member": "filling adjacent basal planes in turn", "r²SCAN+rVV10": 115.1, "r²SCAN": 115.2, "PBEsol": 113.2, "LDA": 114.6}, {"member": "confined to every second basal plane", "r²SCAN+rVV10": 111.2, "r²SCAN": 111.6, "PBEsol": 108.3, "LDA": 109.1}, {"member": "filling whole columns along c", "r²SCAN+rVV10": 100.3, "r²SCAN": 101.9, "PBEsol": 97.4, "LDA": 95.4}], "agreement": {"margin": 0.3, "all methods": {"on_each_member's_sign": {"agree": 7, "disagree": 0}, "on_each_pair's_order": {"agree": 18, "disagree": 1, "too_close_to_tell": 2}}, "r²SCAN against r²SCAN+rVV10": {"on_each_member's_sign": {"agree": 7, "disagree": 0}, "on_each_pair's_order": {"agree": 19, "disagree": 0, "too_close_to_tell": 2}, "mean_difference": 1.46, "mean_absolute_difference_as_percent_of_the_mean_size": 1.4, "mean_absolute_difference_in_changes_between_members_as_percent_of_their_mean_size": 13.6}, "PBEsol against r²SCAN+rVV10": {"on_each_member's_sign": {"agree": 7, "disagree": 0}, "on_each_pair's_order": {"agree": 19, "disagree": 0, "too_close_to_tell": 2}, "mean_difference": -3.69, "mean_absolute_difference_as_percent_of_the_mean_size": 3.5, "mean_absolute_difference_in_changes_between_members_as_percent_of_their_mean_size": 20.1}, "LDA against r²SCAN+rVV10": {"on_each_member's_sign": {"agree": 7, "disagree": 0}, "on_each_pair's_order": {"agree": 18, "disagree": 0, "too_close_to_tell": 3}, "mean_difference": -5.63, "mean_absolute_difference_as_percent_of_the_mean_size": 5.4, "mean_absolute_difference_in_changes_between_members_as_percent_of_their_mean_size": 56.2}}}]}